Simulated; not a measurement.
{"step": "AlI3* → AlI2* + I*", "covered_by": "Br*, 9 in the cell, or 7.7 a nm²", "face": "Al₃Sc(111)", "about": "Part of a network of reactions for the thermal atomic layer deposition of Al3Sc on itself. The slab was cut from the crystal at rev-vdW-DF2's lattice (a = 4.094 Å), and is 7.3 Å thick, with its lowest 50% of atoms held and Al and Sc outermost. In rev-vdW-DF2 it had the lowest surface energy of 9 endings of 5 low-index faces that aren't polar, each in its smallest cell, at chemical potentials midway between those of the film's equilibria with its two neighbouring solids. In rev-vdW-DF2's tests of this slab with Cl, CO and an adatom, a finer k-mesh than the energies' moved an energy of adsorption by up to 0.03 eV (2.3%), a wider cell (where the site was the same) by 0.04 eV (2.8%), and more held layers by 0.11 eV (7.6%), where the percentages are of those energies' mean size.", "method": "Plane-wave PAW DFT in our DFT code. rev-vdW-DF2 made the structures and vibrations, from starts that learned potentials proposed, and r²SCAN+rVV10, optB88-vdW and RPBE are single points on those structures. optB88-vdW is close kin to rev-vdW-DF2, so their agreement shows little. RPBE has no dispersion, so it binds large fragments too weakly, to the slab and to each other. A star marks what is adsorbed. Energies are electronic, with no zero-point energy unless they say so. PET-MAD ran with D3 dispersion. The slab is Al48Sc16, with its lowest 32 atoms held, in a cell of 1.16 nm² by 25 Å, with a dipole correction. Its k-mesh is 2×2 shifted for structures and 3×3 shifted for energies, which are extrapolated from a Gaussian smearing of 0.2 eV. Each energy had a search for lower electronic states. rev-vdW-DF2's also tested for a magnet, and the other methods have spin only where it found one. In a bond or a structure the slab's atoms are marked (s) and the layer's (l), and z is from the slab's highest atom under the layer alone. Atoms count as bonded within 1.22 times the sum of their covalent radii plus 0.1 Å, and hollows of different stacking aren't told apart. Wavenumbers are with the slab held still, so by the reduced mass the stretch of a bond to one of its atoms is too low, by up to about half where that atom is much the lighter. The layer is held still too, so the stretch of a heavy atom's bond to one of its light atoms can be several times too low. The layer's copies are spectators, and whatever the equation names is added to them. Every structure has that same count, which stay whole on the slab but are arranged anew, and its energy is taken against the layer alone, as its own search arranged it, which needn't be the lowest way. What is added can squeeze the spectators into the rest of a small cell, which can cost more than on a wide face at this coverage. Only a metal atom that is added, bare or in a complex, may bond to spectators, and not if one of its ligands is their like. Any other bond to one counts as another species, and so as another step. Whether such a layer would form, or last at a process's temperature, isn't tested here. Each reactant and product is at its lowest found, in a cell of its own with the whole layer. But AlI3* was sought by landing the free molecule, so a lower form may lie behind a barrier. A path may pass through such a form, and the values still count from the given one.", "the_layer_alone_in_rev-vdW-DF2": {"copies_by_their_bonds": {"Br to 1 Al and 1 Sc": 6, "Br to 2 Al and 1 Sc": 3}}, "search": "The learned potential PET-MAD began 18 scans and 40 guesses with the bonds half made, tried tops in 64 further arrangements of the spectators, and refined the lowest. DFT tried 2 of its lowest paths, and a lower one may exist. Moves between sites, of the spectators too, are taken to be faster than the step.", "known_errors": ["Against 15 barriers of small molecules on Ru, Rh, Ir and NiAl, derived from measurements (three are those of functionals that match molecular beams, one of them RPBE), the mean absolute error was 0.41 eV (46% of the mean size) in rev-vdW-DF2, 0.50 (55%) in r²SCAN+rVV10, 0.35 (39%) in optB88-vdW and 0.16 (18%) in RPBE. On average rev-vdW-DF2 put the 7 from the gas 0.56 eV (77%) too low, the 5 splittings on the surface 0.29 eV (31%) too low and the 3 recombinations 0.28 eV (22%) too high. In rev-vdW-DF2, 29 differences between them of over 0.2 eV (0.87 on average) were 58% off, and 86% had the right sign. So rev-vdW-DF2 missed our pass mark (0.2 eV and 25%, with differences under 50% off and 85% right in sign). RPBE met it. Trends between faces are barely tested. No measured case had a halogen, a precursor or a large ligand, or was on Mo or a silicide.", "In all 26 whole reactions that were checked against tabulated enthalpies (of metal halides, carbonyls and RuO₄), all four methods put the way from the gaseous precursor to the film too far uphill, by a mean 1.6 to 1.9 eV a molecule (47% to 57% of the mean size). Their spread doesn't show this error, and how it's shared among the steps is unknown.", "That check is of clean faces. Among spectators only two values were checked, water's binding among O on Ru and CO's barrier to burning among O on Rh (with 0.44 of a layer, against the measured 0.5), and the mean absolute error was 0.18 eV (20% of the mean size) in rev-vdW-DF2, 0.33 (37%) in r²SCAN+rVV10, 0.18 (21%) in optB88-vdW and 0.27 (30%) in RPBE. These are too few for a pass.", "A lower arrangement may exist. A fragment that is no step's reactant has seldom had such a start.", "Of 161 random states and tops on covered faces, a search twice as long from another seed found one lower by over 0.1 eV for 29 (18%), by 1.12 eV at most, and only a higher one for 25. It found one for 1 of the 2 that had none.", "In 14 random cases with no spin in the narrower cells, VASP's r²SCAN+rVV10 gave the saddles' heights over their two ends within 0.008 eV of this program's on average (1.0% of their mean size), and 0.04 eV at worst."], "outcome": "The top is a saddle that was converged on DFT's forces, with a negative curvature along its mode. DFT relaxations from its two sides gave the structures before and after it. Those could stop at 0.05 eV/Å, so either may be a shelf and no true minimum.", "top_above_the_reactants_eV": {"covered": {"rev-vdW-DF2": 1.53, "r²SCAN+rVV10": 1.75, "optB88-vdW": 1.53, "RPBE": 1.56, "range": "0.22 eV, 14% of their mean size (0.22 eV without RPBE)"}, "clean": {"rev-vdW-DF2": 0.19, "r²SCAN+rVV10": 0.18, "optB88-vdW": 0.2, "RPBE": 0.14}}, "top_above_the_free_molecule_eV": {"covered": {"rev-vdW-DF2": 0.85, "r²SCAN+rVV10": 1.0, "optB88-vdW": 0.68, "RPBE": 1.81, "range": "1.13 eV, 104% of their mean size (0.32 eV without RPBE)", "signs": "agree"}, "clean": {"rev-vdW-DF2": -2.34, "r²SCAN+rVV10": -2.35, "optB88-vdW": -2.35, "RPBE": -1.13}}, "rise_of_the_top_from_the_clean_face_eV": {"rev-vdW-DF2": 3.18, "r²SCAN+rVV10": 3.35, "optB88-vdW": 3.02, "RPBE": 2.94, "range": "0.41 eV, 13% of their mean size (0.33 eV without RPBE)", "signs": "agree"}, "rates": {"about": "By transition-state theory, at kT/h over the highest in free energy of the top and the two sides, with no tunnelling, diffusion or count of equivalent paths. Where two fragments meet, a constant is per site, and is to be multiplied by both coverages. The adsorbate's atoms vibrate harmonically on a rigid slab, with imaginary modes and those under 50 cm⁻¹ raised to that, which understates the entropy of what is loosely bound. They leave out the layer's own vibrations and the entropy of its arrangements. The products apart have no energy here, so no rise to them is counted.", "°C": [200, 300, 400], "forward": {"rev-vdW-DF2_zero_point_change_to_the_top_eV": -0.01, "rev-vdW-DF2_prefactor_over_the_top_at_300_°C_per_s": "2.2e+12", "log10_rate_constant_per_s": {"rev-vdW-DF2": [-3.9, -1.1, 0.9], "r²SCAN+rVV10": [-6.2, -2.9, -0.6], "optB88-vdW": [-3.9, -1.0, 1.0], "RPBE": [-4.2, -1.3, 0.7], "range": [2.3, 1.9, 1.6], "range_without_RPBE": [2.3, 1.9, 1.6]}}, "from_the_gas": {"about": "Of an ideal gas that is trapped at every collision, and then either leaves or takes this step, on 15 sites a nm². It assumes a free way to where the path begins, which may be a ready hole in the layer, so the real chance may be orders of magnitude lower.", "collisions_per_site_and_s_at_10_Pa": [4000.0, 3600.0, 3400.0], "log10_chance_per_collision_if_the_way_in_is_free": {"rev-vdW-DF2": [-14.5, -12.7, -11.4], "r²SCAN+rVV10": [-16.1, -14.0, -12.5], "optB88-vdW": [-12.7, -11.2, -10.1], "RPBE": [-24.7, -21.1, -18.6], "range": [12.0, 9.9, 8.5], "range_without_RPBE": [3.4, 2.8, 2.4]}}}, "in_rev-vdW-DF2": {"apart": {"AlI3*": "it lies clear of the slab; Al to a spectator's Br"}, "along_the_path": {"before": {"eV_against_the_top_on_the_structures_mesh": -1.43, "parting_Al1–I3_Å": 2.5, "bonded": "it lies clear of the slab; Al to a spectator's Br"}, "top": {"eV_against_the_top_on_the_structures_mesh": 0.0, "parting_Al1–I3_Å": 3.91, "bonded": "it lies clear of the slab; Al to a spectator's Br (×2)"}, "after": {"eV_against_the_top_on_the_structures_mesh": -0.01, "parting_Al1–I3_Å": 4.36, "bonded": "it lies clear of the slab; Al to a spectator's Br (×2)"}}, "at_the_top": {"bonds_to_the_slab_Å": "none, and the nearest contact is 4.27 Å", "own_bonds_Å": {"Al1–I2": 2.49, "Al1–I4": 2.48}, "bader_charge_e": 0.43, "bader_charges_e": {"Al1": 2.1, "I2": -0.65, "I3": -0.38, "I4": -0.64}, "work_function_eV": {"the_layer_alone": 4.85, "with_it": 5.89}, "wavenumbers_cm-1": "13i 14 23 34 39 51 56 57 105 181 306 403", "to_the_nearest_spectators_Å": ["Al1–Br(l) 2.49", "Al1–Br(l) 2.50", "I3–Br(l) 3.53"], "structure_Å": "Al1 0.00 0.00 4.15; I2 -1.17 1.96 5.13; I3 -3.28 -1.99 4.93; I4 1.16 -1.65 5.59; Br(l) -1.46 -0.91 2.35; Br(l) 1.71 0.84 2.54; Br(l) -3.02 -4.01 2.05"}}, "notes": ["AlI3* is bound differently on the clean face (Al to 2 Al and 1 Sc; I to 1 Sc (×3)), so the two faces' values are of unlike states.", "The two faces' tops are bound in unlike ways, so their difference includes a change of path.", "In RPBE the reactant lies above the free molecule at this structure, so barriers and rates from that state mean little there."], "run_times": ["a search for a fragment's layers with the learned potential PET-MAD (80 atoms): 1,519 s on 16 vCPUs (AMD EPYC).", "anneals by molecular dynamics, and relaxations with a learned potential, and not DFT (73 atoms): 122 s on one shared H100.", "relaxations with a learned potential, and not DFT (73 atoms): 1 s on one shared H100.", "rev-vdW-DF2 relaxation of a slab in our DFT code, 4 runs (73 atoms): 44 to 77 s each on 16 vCPUs (AMD EPYC).", "rev-vdW-DF2 single point on a slab in our DFT code, with a search for lower electronic states, 4 runs (73 to 77 atoms): 13 to 427 s each on 16 vCPUs (AMD EPYC, Intel Xeon).", "a search for a fragment's poses with the learned potential PET-MAD (68 atoms): 763 s on 16 vCPUs (AMD EPYC).", "a search for a step's saddles with the learned potential PET-MAD, 2 runs (68 to 77 atoms): 686 to 1,845 s each on 16 vCPUs (AMD EPYC).", "a search for a fragment's poses among spectators with the learned potential PET-MAD (77 atoms): 609 s on 16 vCPUs (Intel Xeon).", "rev-vdW-DF2 search for a saddle and its ends in our DFT code, with the learned potential PET-MAD choosing the steps (77 atoms): 487 s on 16 vCPUs (Intel Xeon).", "r²SCAN+rVV10 single point on a slab in our DFT code, with a search for lower electronic states, 2 runs (73 to 77 atoms): 292 to 338 s each on 16 vCPUs (Intel Xeon).", "optB88-vdW single point on a slab in our DFT code, with a search for lower electronic states, 2 runs (73 to 77 atoms): 25 to 46 s each on 16 vCPUs (AMD EPYC, Intel Xeon).", "RPBE single point on a slab in our DFT code, with a search for lower electronic states, 2 runs (73 to 77 atoms): 17 to 33 s each on 16 vCPUs (AMD EPYC, Intel Xeon).", "rev-vdW-DF2 force constants of an adsorbate by finite differences in our DFT code (77 atoms): 471 s on 16 vCPUs (AMD EPYC)."]}